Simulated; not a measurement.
{"formula": "KTcO4", "space_group": "I4_1/a", "property": "point defect", "of": {"defect": "Tm on K's site"}, "method": {"name": "r²SCAN supercell at one k-point, searched from several starting structures in PBEsol, corrected for its size, and set against HSE06's band edges, with the 4f electrons of Tm held in the core, as many as Tm³⁺ has", "program": "VASP 6.6.1, with our DFT code for the band edges and the permittivity, and pydefect 0.10.1 for the correction", "known_error": "This sort of defect wasn't checked systematically, but donors' levels deeper than 0.1 eV were 0.4 eV from measured ones on average, and anion vacancies' 0.6 eV; any level at which the 4f shell of Tm gains or loses an electron is missing, and so is any charge that needs one; formation energies were 0.5 eV off for Schottky and Frenkel pairs, nearly all in halides, and a like calculation of neutral oxygen vacancies was 0.8 eV off."}, "notes": ["Charges from +2 to 0 were calculated, in a supercell of 60 atoms whose images lie 10.9 Å apart. There, at one mean-value k-point, away from Γ, VASP relaxed eleven defect structures with PBEsol, and then, with r²SCAN, the best at each charge that the defect held. A relaxation stops, often at its first step in the second functional, once it is predicted to gain under 4 meV more in the first or 8 meV in the second, and that gain is counted. One that runs out of steps may have up to 50 meV left. The size correction (after Kumagai and Oba) uses a static permittivity of 4.8 to 5.6 by axis.", "Each charge's spin was chosen at a k-point that splits degenerate levels, and in PBEsol unless another came close there, so a higher one may be the true one. Only the nearest neighbours are listed, so longer bonds may be left out.", "The remaining notes are on the crystal's structure and ground state.", "The gap in r²SCAN is typically 20 to 30% too narrow, by our tests."], "caution": "Some of these results are doubtful; see the notes after them.", "structure": {"origin_choice": 2, "cell": {"a": 5.657, "c": 12.62}, "sites": [["K", "4a", 0, 0.25, 0.125], ["Tc", "4b", 0, 0.25, 0.625], ["O", "16f", 0.1198, 0.0314, 0.7024]], "relaxed_in": "r²SCAN", "starting_structure": "a calculated one from the Materials Project"}, "values": {"stable_charges": null, "transition_levels": null, "formation_energy_with_fermi_level_at_valence_band_top_eV": null, "formation_energy_with_fermi_level_in_mid_gap_eV": null}, "ground_state": {"method": "r²SCAN", "program": "our DFT code", "energy_above_hull_meV_per_atom": 0, "magnetic_order": "none"}, "notes_on_the_results": {"notes": ["The band edges are HSE06's, by our DFT code, 4.8 eV apart. Aligned by the mean electrostatic potential, HSE06's valence-band top lies 0.70 eV below r²SCAN's, and its conduction-band bottom 0.35 eV above r²SCAN's, whose gap is 3.72 eV with the supercell's settings. Unless it is said below, a deep level stays put while those edges move, so its depth changes by that edge's shift.", "The defect's levels aren't settled, since at a charge of +2 the whole cell rearranged. Started from the same rearrangement, the perfect supercell gains nothing that matters in PBEsol, so the rearrangement is the defect's own, and reaches too far for this cell.", "The study goes on without counting those runs of the defect, so none of the numbers below is settled. That leaves no calculated state at a charge of +2, though one there may be stable. It may lie far lower, so any formation energy below may be far too high, and any charge beyond those that were calculated is a guess. As the Fermi level rises through the gap, the defect's charge goes from +1 to 0. (+1/0) lies 4.49 eV above the valence-band top and 0.27 eV below the conduction-band bottom. At a charge of +1 and 0 the electron has a wide orbital made of the band's own states, so that electron's energy is counted from the conduction-band bottom, and moves with it from r²SCAN to HSE06.", "At a charge of +1, with one unpaired electron and 77% of the atoms' spin on eight Tc, it has 8 O at 2.34 to 2.40 Å, where K had 8 O at 2.78 to 2.85 Å. At a charge of 0, it has 8 O at 2.35 to 2.39 Å, where K had 8 O at 2.78 to 2.85 Å.", "Formation energy, not settled: 0.96 eV with the Fermi level in mid-gap (−1.42 eV at the valence-band top and 3.07 eV at the conduction-band bottom), under the conditions of growth that favour the defect most, with chemical potentials, counted from the elements at 0 K, of −8.56 eV for Tm and −3.77 eV for K, in equilibrium with O₂ gas at 1000 K and 1 bar and solid Tm₂Tc₂O₇ (structure by analogy). Where the energy is below zero, the defect would form until it had moved the Fermi level.", "At a charge of 0 the defect can capture a hole from the valence-band top, which frees 4.49 eV. Its luminescence isn't settled, since its levels aren't, so these numbers are only for information. The atoms then move, by 0.7 amu^½ Å in mass-weighted distance, and give 0.31 eV to phonons, so the emission peaks at 4.18 eV. Of that relaxation, 0.26 eV is the correction for the cell's size, mostly for the ions' polarisation beyond it. The motion and its forces are only those within the cell. They relax too little within the cell for the phonons' energy to be told from noise, but by a classical estimate the band is 0.30 eV wide at half its height at 300 K. As it came, that energy is 86 meV, for a Huang–Rhys factor of 3.6, which is only for information. The two states' parabolas cross 14.0 eV up, which is the classical barrier to capture without light. Any error in HSE06's gap passes into these energies.", "At a charge of +2 at least one starting structure didn't settle, or rearranged the whole cell, and is left out. The spin isn't settled, since with two unpaired electrons the charge of 0 lies only about 0.01 eV higher than with none. The 4f electrons of Tm are held in the core, so any band edge, level or trapping that they would bring is left out. No run was made at a negative charge, since the search stops where PBEsol shows no level of the defect's own for more electrons, so such a state isn't ruled out.", "These further numbers aren't settled. A state at a charge of +2 isn't counted, since the whole cell rearranged. If it is counted, then by r²SCAN's own states, at +2, +1 and 0, (+2/+1) lies 1.12 eV below the conduction-band bottom. A carrier in a wide orbital is counted from its band edge there, and moves with it from r²SCAN to HSE06. The energy of so spread an electron depends on the cell. At its one k-point, the perfect crystal's lowest empty level lies 0.09 eV above the conduction-band bottom. The formation energy in mid-gap is then −0.30 eV, under the conditions of growth that favour the defect most.", "The remaining notes are on the crystal's structure and ground state.", "Learned potentials relaxed some other structures of this formula and put them higher, and DFT didn't calculate them, so one may still be lower."]}, "run_times": {"this_property": ["Our DFT code, r²SCAN single point (12 atoms, 4×4×4 k-mesh): 7 s on 4 vCPUs (AMD EPYC).", "Our DFT code, HSE06 single point (12 atoms, 32 k-points): 39 s on 16 vCPUs (AMD EPYC).", "Our DFT code, r²SCAN single point with band energies (12 atoms, 5×5×5 k-mesh, bands at 4 k-points): 7 s on 4 vCPUs (AMD EPYC).", "Our DFT code, r²SCAN DFPT Γ-point phonons, permittivity and Born charges with their ground state (12 atoms, 4×4×4 k-mesh, further k-points of its own for the field's response): 20 s on 16 vCPUs (AMD EPYC).", "pydefect, finite-size charge corrections, 9 runs: 2 to 3 s each on 4 vCPUs, summing to 19 s.", "Its runs, timed or not, include those on the perfect crystal, and any on an element, but not those behind its hull of competing phases."]}}